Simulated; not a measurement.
{"formula": "FeCl2", "space_group": "C2/m", "property": "relaxed structure and ground state", "method": {"name": "PBE+U (U = 3.5 eV on Fe)", "program": "dft", "in_general": "The crystal is relaxed with density functional theory in a plane-wave PAW code, using PBE+U, with spin. That is PBE, a GGA functional, with Dudarev's U of 2.4 eV on V, 2.8 eV on Cr, 3.9 eV on Mn, 3.5 eV on Fe, 3.32 eV on Co, 6.2 eV on Ni, 4.38 eV on Mo and 6.2 eV on W. DFT starts from a learned potential's guess (PET-MAD or PET-OMat) where that lies near the starting structure, and from the starting structure too where the guess goes far. A few collinear magnetic orders are tried wherever a moment survives, and the relaxation keeps the starting symmetry unless such an order, or an order of the orbitals, lowers it. All this is at 0 K, for perfectly ordered crystals, without zero-point energy, spin–orbit coupling or long-range dispersion forces. Each U acts on the metal's d orbitals, made orthogonal to its neighbours' orbitals. The values are those that Wang et al. use (2021, Sci. Rep. 11, 15496), but we refitted V's, Cr's and Fe's to measured enthalpies, since theirs act on other orbitals and are too strong on these. With a U the d electrons can settle in several states. So where a magnetic ion's electrons have a choice of orbitals, or a magnet has little or no gap, the DFT code searches for the lowest state within the cell. Where its orbitals have less symmetry than the crystal, the atoms are free to follow.", "caveats": ["The reference energies of O₂, F₂, Cl₂ and each metal with a U, and most values of U, were fitted to measured formation enthalpies, which may have included this crystal's."]}, "caution": "Some of these results are doubtful; see the notes after them.", "values": {"volume_Å3_per_atom": 26.11, "density_g_per_cm3": 2.69, "formation_energy_eV_per_atom": -1.259, "band_gap_eV": 2.98, "least_direct_gap_eV": 2.98, "magnetic_order": "antiferromagnetic", "net_spin_moment_μB_per_formula_unit": 0.0, "largest_atomic_spin_moment_μB": 3.59}, "structure": {"cell": {"a": 6.404, "b": 3.599, "c": 7.161, "beta": 108.38}, "sites": [["Fe", "2a", 0, 0, 0], ["Cl", "4i", 0.2626, 0, 0.7971]], "relaxed_in": "PBE+U (U = 3.5 eV on Fe)", "starting_structure": "a calculated one from the Materials Project", "before_relaxation": {"space_group": "R-3m", "cell": {"a": 3.526, "c": 18.275}, "sites": [["Fe", "3a", 0, 0, 0], ["Cl", "6c", 0, 0, 0.2579]]}}, "notes_on_the_results": {"notes": ["Relaxed FeCl₂: space group C2/m, 3 atoms in the primitive cell, 26.11 Å³ per atom, 2.69 g/cm³", "The crystal began in space group R-3m with 3 atoms in the primitive cell, and lost some of that symmetry.", "Neighbours: Fe has 6 Cl (4 at 2.50 and 2 at 2.55 Å) [FeCl₆ octahedron, angles 87 to 93°]. Cl has 3 Fe (2 at 2.50 and 1 at 2.55 Å). The shortest Fe–Fe distance is 3.60 Å.", "The strongest bonds, judged by their lengths, form layers, and the shortest contact between those is Cl–Cl at 4.52 Å.", "Formation energy: −1.259 eV per atom, from Fe's fitted energy and Cl₂'s fitted energy.", "Magnetism: antiferromagnetic, with no net moment. Spins are opposed in all of the Fe–Fe pairs at 3.60 Å and in half at 3.67 Å. The spins form (010) layers 1.8 Å apart, two up and two down. The moments within atomic spheres, whose radii are about 0.4 of each atom's shortest bond and so grow with it, are Fe ±3.59 μB.", "This is the lowest state found from 14 collinear starts. On the structure relaxed from parallel spins, rougher runs with fewer k-points give the states these energies in meV per Fe, by the share of Fe–Fe pairs that are opposed: this order (all at 3.60 Å, half at 3.67 Å, none at 6.40 Å, half at 7.09 Å and none at 7.16 Å), −1.5; all at 3.60 Å, half at 3.67 Å, none at 6.40 Å, half at 7.09 Å and all at 7.16 Å, −1.4; all at 3.60 Å, half at 3.67 Å, all at 6.40 Å, half at 7.09 Å and none at 7.16 Å, −0.8; all at 3.60 Å, half at 3.67 Å, all at 6.40 Å, half at 7.09 Å and all at 7.16 Å, −0.7; parallel, 0. With each relaxed and with the full k-points, this state lies 1.3 meV per Fe below parallel spins. The list leaves out further states, from −0.3 up.", "Occupations of the d shells' natural orbitals, out of 1 for each spin, with U = 3.5 eV on Fe: Fe, majority 1.00 × 5 and minority 0.99, 0.14, 0.11, 0.03, 0.02.", "These electrons may settle in several states, and this is the lowest that a search found in this cell. Their orbitals have less symmetry than the starting structure, and the atoms were free to follow. A run that starts from free atoms' orbitals, with high parallel spins, ends instead in a metal. That lies 213 meV per atom above the lowest state that a search of the orbitals finds, with both on a starting guess that a learned potential had relaxed and DFT hadn't.", "Band gap (PBE+U): 2.98 eV, direct. That is in the zone of the magnetic cell, which is 4 times as large as the crystal's primitive cell and folds its bands."]}, "run_times": {"this_calculation": ["PBE+U single point, 31 runs: from 2 s (3 atoms, 108 k-points, spin-polarised, light settings) to 23 s (3 atoms, 196 k-points, spin-polarised) on 4 vCPUs, summing to 3.9 min.", "PBE+U search for the lowest filling of the orbitals, 3 runs (spin-polarised, light settings): from 3 s (12 atoms, 8 k-points) to 19 s (3 atoms, 49 k-points) on 4 vCPUs (AMD EPYC), summing to 30 s.", "PBE+U relaxation, 5 runs (3 atoms, spin-polarised): from 8 s (120 k-points, 2 steps) to 4.7 min (196 k-points, 25 steps) on 4 vCPUs, summing to 5.5 min.", "PBE+U relaxation, 2 runs (spin-polarised): 27 s (6 atoms, 256 k-points, 2 steps) and 58 s (12 atoms, 128 k-points, 4 steps) on 16 vCPUs.", "PBE+U relaxation, stopped by an error (3 atoms, 120 k-points, spin-polarised, 30 steps): 2.3 min on 4 vCPUs (AMD EPYC).", "PBE+U relaxation, stopped by an error (6 atoms, 256 k-points, spin-polarised, 30 steps): 19 min on 16 vCPUs (Intel Xeon).", "PBE+U single point with band energies, 2 runs (12 atoms, 128 k-points, spin-polarised): 7 s (bands at 5 k-points) and 13 s (bands at 98 k-points) on 16 vCPUs (AMD EPYC).", "Together these used 6.4 vCPU-hours."]}}